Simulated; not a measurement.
{"formula": "KYVCl6", "space_group": "P-31c", "property": "band gap", "method": {"name": "HSE06, without phonons or spin–orbit coupling", "program": "dft", "known_error": "In our tests on 44 magnetic insulators of 3d metals, HSE06 missed the measured gap, mostly an edge of absorption, by 0.7 eV on average, and was usually too wide."}, "notes": ["The least direct gap is taken within one spin.", "HSE06's band edges were sought on its k-mesh, at points where the ground state's bands lie at or near their edges, and where its own levels pointed to a narrower gap. So a place that symmetry doesn't fix is usually taken from those bands, and is only rough.", "Excitations within a partly filled d shell can absorb light far below this gap.", "Coordinates of k are in the reciprocal axes of the conventional cell.", "The remaining notes are on the crystal's structure and ground state.", "r²SCAN+U+rVV10 can choose the wrong magnetic order, or give one to a crystal that really has none."], "caution": "The crystal's structure or ground state is in some doubt; see the notes after the results.", "structure": {"cell": {"a": 6.637, "c": 13.403}, "sites": [["K", "2b", 0, 0, 0], ["Y", "2c", "1/3", "2/3", 0.25], ["V", "2d", "2/3", "1/3", 0.25], ["Cl", "12i", 0.0155, 0.3733, 0.6407]], "relaxed_in": "r²SCAN+U+rVV10 (U = 1 eV on V)", "starting_structure": "a calculated one from the Alexandria database"}, "values": {"band_gap_eV": 4.16, "gap_type": "between opposite spins", "valence_top_at": "near k = (0.5, 0, 0.33)", "conduction_bottom_at": "M", "least_direct_gap_eV": 4.3, "least_direct_gap_at": "M", "sizes_of_the_largest_moments_within_atomic_spheres_μB": {"V": 2.51}}, "ground_state": {"method": "r²SCAN+U+rVV10", "program": "dft", "energy_above_hull_meV_per_atom": 27, "band_gap_eV": 3.29, "magnetic_order": "ferromagnetic", "kind_of_order_is_decided_in_this_method": false}, "notes_on_the_results": {"notes": ["The valence top is in the majority spin, and the conduction bottom in the other.", "At their nearest, the two edges' k-points lie 0.16 Å⁻¹ apart.", "The remaining notes are on the crystal's structure and ground state.", "The magnetic order is undecided, since the lowest states are too close to rank with confidence."]}, "run_times": {"this_property": ["HSE06 single point with band energies (18 atoms, 12 k-points, bands at 3 k-points, spin-polarised): 23 s on 16 vCPUs (AMD EPYC)."]}}